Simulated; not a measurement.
{"formula": "ZnNi2O3(O2)", "space_group": "Pmmn", "property": "band gap", "method": {"name": "HSE06, without phonons or spin–orbit coupling", "program": "dft", "known_error": "In our tests HSE06 left no gap in two magnets that are measured to have one of about 1 eV or more."}, "notes": ["The calculation keeps the crystal's symmetry, so it could miss a gap that needs orbitals or charges to order, or atoms to pair.", "The remaining notes are on the crystal's structure and ground state.", "r²SCAN+U+rVV10 can choose the wrong magnetic order, or give one to a crystal that really has none."], "caution": "The crystal's structure or ground state is in some doubt; see the notes after the results.", "structure": {"origin_choice": 2, "cell": {"a": 3.778, "b": 10.46, "c": 5.573}, "sites": [["Zn", "2a", 0.25, 0.25, 0.2717], ["Ni", "4e", 0.25, 0.5974, 0.9827], ["O", "2b", 0.25, 0.75, 0.788], ["O", "4e", 0.25, 0.0793, 0.0831], ["O", "4e", 0.25, 0.6869, 0.2949]], "relaxed_in": "r²SCAN+U+rVV10 (U = 2.4 eV on Ni)", "starting_structure": "a calculated one from the Alexandria database"}, "values": {"band_gap_eV": 0.0, "sizes_of_the_largest_moments_within_atomic_spheres_μB": {"Ni": 1.39, "O": 0.39}}, "ground_state": {"method": "r²SCAN+U+rVV10", "program": "dft", "energy_above_hull_meV_per_atom": 325, "band_gap_eV": 0.0, "magnetic_order": "antiferromagnetic", "kind_of_order_is_decided_in_this_method": false}, "notes_on_the_results": {"notes": ["The remaining notes are on the crystal's structure and ground state.", "The magnetic order is undecided, since the lowest states are too close to rank with confidence.", "The crystal's O₂ or O₃ groups have unpaired electrons, which r²SCAN+U+rVV10 spreads into a band. The superoxides of K, Rb and Cs are really insulators (Kováčik et al., 2012, arXiv:1206.1423), and this crystal may well be one too."]}, "run_times": {"this_property": ["HSE06 single point with band energies, 2 runs (32 atoms, 63 k-points, bands at 12 k-points, spin-polarised): 20 min each on 32 vCPUs (AMD EPYC).", "PBEsol+U single point, 2 runs (32 atoms, 6 k-points, spin-polarised): 9 to 17 s each on 4 vCPUs (AMD EPYC).", "PBEsol+U search for the lowest filling of the orbitals (32 atoms, 6 k-points, spin-polarised, light settings): 89 s on 4 vCPUs (AMD EPYC).", "Together these used 22 vCPU-hours."]}}